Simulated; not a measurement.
{"kind": "the pinning of a ferroelectric domain wall by a point defect", "material": "HfO₂", "phase": "the polar orthorhombic phase (Pca2₁), with its long axis a, its polar and spacer layers of oxygen stacked along b, and its polar axis c. Its non-polar parent is taken as the cubic fluorite", "condition": "on its own relaxed lattice", "wall": "180° wall on (100), with the tetragonal pattern reversed and the polar layers in register", "domains": "B is A under the operation (a,b,−c) about a cation's site of the cubic fluorite. The tetragonal pattern is the oxygen columns' alternating shift along a.", "route": "As the wall moves, the threefold oxygens pass through the cations' plane, into the next tetrahedron along c.", "defect": "a vacancy of O, neutral", "site": "at (0.25, 0.25, 0.25) of the non-polar parent's cell. The oxygen's site has 4 cation neighbours in A and 4 in B", "method": "Plane-wave PAW DFT at 0 K, with no applied field and no zero-point energy, in our DFT code, whose builds are named with the runs below. The main method is r²SCAN+rVV10, on whose forces the structures were relaxed. The periodic cell has 192 sites and two walls, and is 42 Å long. Its vectors are held at the clean cell's, midway through a step. The defect repeats every 7.1 Å along the wall, one to 51 Å², and every energy is for that area. One wall was put at 6 places, 2.6 Å apart. At each, the defect began on its own site, wherever the switching had carried that, and its diffusion wasn't searched. Deep in a domain the defect lies 11.8 Å or more from either wall. Each time DFT relaxed it, the learned potential PET-MAD then relaxed 11 shaken copies, and DFT tried the lowest other forms that it found, and those from the wall's other places, if any. PET-MAD also relaxed up to 22 starts each time with one nearby oxygen moved by about 1 Å. DFT tried up to three low forms from those, and any like forms from the other places, short of a hop, which lowered none of the structures. A wall's stated distance leaves out any slide or lean of under a fifth of a step. At its lowest place, the host's moves and any empty site count from a clean cell whose wall lies only about there, which can shift them by 0.1 Å or more. A climbing elastic band joins each place to the next. It began on the clean wall's path, and on another too where PET-MAD found a lower one from other orders of the moving rows. The values in r²SCAN, PBEsol, LDA and HSE06 are single points on the main method's structures, stretched to each one's own lattice, which tend to agree better than separate relaxations would. Our DFT code's energies are on a shifted 2×2×1 k-mesh, at a cutoff of 540 eV (510 in HSE06). Its search for lower electronic states was on for each of those points. They began as closed shells, and all of the main method's were also tested with spin.", "numerical_checks": "For 55 cases in AlN, GaN and ZnO, a cell of 1.5 or 2 times the area, with longer columns, changed 54 bindings by 0.012 eV on average (7% of their mean size, and 0.15 eV at most, though some under 0.04 eV rose by half or more), and one by 0.22 eV, or 46% (GaN's N vacancy with a charge of +3, which took another form in the wider cell). But the barrier through the defect, less the clean wall's, fell in 46 of the 47 that have one, on average by about 100% of its mean size, and in nine enough to change its sign. For three defects in PbTiO₃, at 2.25 times the area, those two changes were 27% and 87%. For six at HfO₂'s Pbca wall, at twice the area, they were 7% and 104%, and for a charged vacancy the second changed sign. At another of HfO₂'s (010) walls three bindings fell by 8 to 38%, most for a charged vacancy that had held the wall partway through a step. So barriers, and such bindings, hold only for the cell that is named. Other walls of fluorites, and the niobates, hadn't been compared so. In 16 cases VASP's bindings on the same structures differed by 4% on average. Three times as many shaken copies changed none of 15 defects in AlN, HfO₂ and PbTiO₃ by over 1 meV, but shakes can miss a lower form altogether. Only fluorites can have had such starts, and the method says if they did. ", "series": ["The 180° wall on (100), with the tetragonal pattern reversed and the polar layers in register, moving so that the threefold oxygens pass through the cations' plane, into the next tetrahedron along c, in HfO₂, on its own relaxed lattice, with a defect at (0.25, 0.25, 0.25) of the non-polar parent's cell, in a supercell of 192 sites, changing the defect", "The 180° wall on (100), with the tetragonal pattern reversed and the polar layers in register, moving so that the threefold oxygens pass through the cations' plane, into the next tetrahedron along c, with a vacancy of O, neutral, at (0.25, 0.25, 0.25) of the non-polar parent's cell, in a supercell of 192 sites, changing the crystal"], "lab_check": "No measured wall energy, barrier or binding energy was found for HfO₂ or ZrO₂, so these values are unchecked. Of the first twelve 180° walls calculated in Hf₀.₅Zr₀.₅O₂, the main method's lowest is the one that is locally Pbca, which is the one that has been imaged (PMC8814215). That is a weak test, since earlier calculations agree. A preprint's line scans find more La at two of HfO₂'s walls than in the domains (arXiv:2603.15041), and our mark, set beforehand, was that La paired with a vacancy binds by over 0.05 eV at more than half of the walls. It does so at four of the six that were calculated, one of them by only 0.07 eV, and the other two give no binding, since the vacancy hops. That too is weak, as it tests only a sign, and our rule for telling a hop was settled after those runs.", "frame": "The wall lies in the xy plane, with the domain A above it and B below, and a step moves it upwards, so that B grows. From the non-polar parent, A's cations are shifted against its anions towards +x, and B's towards −x, and at a 90° wall both towards +z as well. A row is a line of atoms along x.", "meanings": "The binding energy is how far the lowest of the wall's places lies below the defect deep in the domain that it prefers. It's about zero or negative for a defect that repels the wall. It's counted from the named site, and another may be far lower even in a domain. The highest climb is the largest rise from any place to a later one as the wall passes, where steps beyond those calculated are taken to have the clean barrier.", "binding_energy_eV": {"r²SCAN+rVV10": 0.093, "r²SCAN": 0.096, "PBEsol": 0.104, "LDA": 0.107, "HSE06": 0.099}, "energy_deep_in_B_less_that_deep_in_A_eV": {"r²SCAN+rVV10": 0.0, "r²SCAN": 0.0, "PBEsol": 0.0, "LDA": 0.0, "HSE06": 0.001}, "clean_wall's_barrier_eV": {"r²SCAN+rVV10": 0.097, "r²SCAN": 0.09, "PBEsol": 0.103, "LDA": 0.124, "HSE06": 0.097}, "barrier_of_the_step_through_the_defect_upwards_and_downwards_eV": {"r²SCAN+rVV10": [0.072, 0.243], "r²SCAN": [0.066, 0.225], "PBEsol": [0.068, 0.232], "LDA": [0.083, 0.256], "HSE06": [0.072, 0.227]}, "highest_climb_to_pass_the_defect_upwards_and_downwards_eV": {"r²SCAN+rVV10": [0.243, 0.243], "r²SCAN": [0.225, 0.225], "PBEsol": [0.232, 0.232], "LDA": [0.256, 0.257], "HSE06": [0.228, 0.227]}, "agreement": "The methods agree on the sign of the defect's binding energy to the wall, and span 13% of the largest value. The methods agree on the sign of the barrier of the step through the defect, as the mean of its two directions, less the clean wall's, and span 25% of the largest value. The methods agree on the sign of the highest climb to pass the defect, in the harder direction, less the clean wall's barrier, and span 12% of the largest value.", "as_the_wall_passes": {"states": ["defect deep in A", "wall 5.2 Å below the defect", "top of band 1", "wall 2.6 Å below the defect", "top of band 2", "wall 0.0 Å above the defect", "top of band 3", "wall 2.6 Å above the defect", "top of band 4", "wall 5.2 Å above the defect", "top of band 5", "wall 7.8 Å above the defect", "defect deep in B"], "energies_eV": {"r²SCAN+rVV10": [0.0, -0.025, 0.044, -0.093, 0.15, 0.077, 0.15, -0.093, 0.044, -0.025, 0.09, -0.006, 0.0], "r²SCAN": [0.0, -0.027, 0.033, -0.096, 0.128, 0.063, 0.129, -0.096, 0.033, -0.027, 0.081, -0.006, 0.0], "PBEsol": [0.0, -0.026, 0.042, -0.104, 0.128, 0.06, 0.128, -0.104, 0.041, -0.026, 0.096, -0.006, 0.0], "LDA": [0.0, -0.024, 0.061, -0.107, 0.15, 0.066, 0.149, -0.107, 0.061, -0.025, 0.117, -0.006, 0.0], "HSE06": [0.0, -0.027, 0.037, -0.099, 0.128, 0.058, 0.129, -0.097, 0.037, -0.027, 0.089, -0.006, 0.001]}}, "in_r²SCAN+rVV10": {"clean_wall_energy_mJ_per_m2": 268, "single_domain": {"lattice_Å": {"a": 5.231, "b": 5.018, "c": 5.043}, "change_of_polarisation_as_the_wall_passes_by_Berry_phases_µC_per_cm2": 136.1}, "deep_in_A": {"a vacancy of O": {"distances_of_the_nearest_counter_ions_from_the_empty_site_Å": [2.09, 2.12, 2.19, 2.25]}, "furthest_move_of_a_host_atom": "O, by 0.07 Å"}, "deep_in_B": {"a vacancy of O": {"distances_of_the_nearest_counter_ions_from_the_empty_site_Å": [2.09, 2.12, 2.19, 2.25]}, "furthest_move_of_a_host_atom": "O, by 0.07 Å"}, "at_the_lowest_of_the_wall's_places": {"a vacancy of O": {"distances_of_the_nearest_counter_ions_from_the_empty_site_Å": [2.04, 2.17, 2.17, 2.2]}, "furthest_move_of_a_host_atom": "O, by 0.07 Å"}}, "from_the_last_filled_level_to_the_first_empty_one_on_the_k-mesh_deep_in_A_deep_in_B_and_at_the_lowest_place_eV": {"r²SCAN+rVV10": [2.09, 2.09, 2.26], "HSE06": [2.74, 2.74, 2.9], "with_the_walls_and_no_defect": {"r²SCAN+rVV10": 4.75, "HSE06": 5.88}}, "structure_in_r²SCAN+rVV10": {"about": "The atoms within 3.9 Å of the defect at the lowest of the wall's places, in Å from it.", "atoms": ["Hf 1.192 0.900 -1.390", "Hf -1.232 -1.408 -1.102", "Hf 1.216 -1.385 1.149", "Hf -1.281 0.957 1.516", "O -2.461 -0.048 0.097", "O 2.465 -0.030 0.110", "O -0.634 -2.318 0.686", "O -0.010 -0.401 2.525", "O 0.100 -0.651 -2.545", "O -0.893 1.736 -1.768", "O -0.604 2.668 0.681", "O 1.836 -2.333 -0.673", "O 1.816 2.685 -0.655", "O 1.930 1.921 2.012", "O -2.423 -0.313 -2.565", "O 2.617 -0.310 -2.548", "O 2.510 -0.423 2.723", "O -2.532 -0.426 2.727", "O -0.864 -3.266 -1.804", "O -0.599 1.920 3.282", "O 1.060 1.758 -3.292"]}, "run_times": ["r²SCAN+rVV10 relaxation of the unit cell in our DFT code, with starts or steps proposed by the learned potential PET-MAD, and its Berry phases (12 atoms): 73 s on 8 vCPUs (AMD EPYC).", "r²SCAN+rVV10 relaxations and elastic bands of a clean wall in our DFT code, with starts or steps proposed by the learned potential PET-MAD (96 atoms): 1,931 s on 8 vCPUs (AMD EPYC).", "r²SCAN+rVV10 single points in our DFT code, with a search for lower electronic states (96 atoms): 954 s on 8 vCPUs (AMD EPYC).", "r²SCAN+rVV10 relaxations and elastic bands of the clean wall in the defect's cell, in our DFT code, with starts or steps proposed by the learned potential PET-MAD (192 atoms): 2,864 s on 32 vCPUs (AMD EPYC).", "r²SCAN+rVV10 relaxations of the defect with the wall at one place, in our DFT code, with starts or steps proposed by the learned potential PET-MAD, 8 runs (191 atoms): 206 to 950 s each on 16 vCPUs (AMD EPYC).", "r²SCAN+rVV10 relaxations in our DFT code, where the defect's forms at the wall's places differed, from each other's: 6 s on 16 vCPUs (AMD EPYC).", "a search by the learned potential PET-MAD for forms of the defect with one anion moved far, and r²SCAN+rVV10 relaxations in our DFT code of any low ones, 8 runs (191 atoms): 208 to 1,529 s each on 16 vCPUs (AMD EPYC, Intel Xeon).", "r²SCAN+rVV10 elastic bands of one step of the wall, in our DFT code, with starts or steps proposed by the learned potential PET-MAD, 5 runs (191 atoms): 1,455 to 5,765 s each on 16 vCPUs (AMD EPYC, Intel Xeon 6975P-C).", "r²SCAN+rVV10 single points in our DFT code, with a search for lower electronic states, 2 runs (191 to 192 atoms): 1,357 to 16,483 s each on 16 vCPUs (AMD EPYC).", "r²SCAN relaxation of the unit cell in our DFT code, with starts or steps proposed by the learned potential PET-MAD, and its Berry phases (12 atoms): 61 s on 8 vCPUs (AMD EPYC).", "r²SCAN single points in our DFT code, with a search for lower electronic states, 2 runs (191 to 192 atoms): 1,471 to 9,522 s each on 16 vCPUs (AMD EPYC, Intel Xeon).", "PBEsol relaxation of the unit cell in our DFT code, with starts or steps proposed by the learned potential PET-MAD, and its Berry phases (12 atoms): 63 s on 8 vCPUs (AMD EPYC).", "PBEsol single points in our DFT code, with a search for lower electronic states, 2 runs (191 to 192 atoms): 311 to 1,324 s each on 16 vCPUs (AMD EPYC, AMD EPYC 9755).", "LDA relaxation of the unit cell in our DFT code, with starts or steps proposed by the learned potential PET-MAD, and its Berry phases (12 atoms): 55 s on 8 vCPUs (AMD EPYC).", "LDA single points in our DFT code, with a search for lower electronic states, 2 runs (191 to 192 atoms): 309 to 790 s each on 16 vCPUs (AMD EPYC, Intel Xeon).", "HSE06 relaxation of the unit cell in our DFT code, with starts or steps proposed by the learned potential PET-MAD (12 atoms): 63 s on 8 vCPUs (AMD EPYC).", "HSE06 single points in our DFT code, with a search for lower electronic states (192 atoms): 183 s on one H200.", "HSE06 single points in our DFT code, with a search for lower electronic states (191 atoms): 359 s on one H100."]}